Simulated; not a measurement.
{"formula": "NaInO2", "space_group": "R-3m", "property": "an insulator's optical gap, which is its quasiparticle gap less the exciton's binding", "method": {"name": "G₀W₀ with the Bethe–Salpeter equation, starting from the crystal as relaxed in r²SCAN", "program": "dft", "as_run": ["Optical gap by G₀W₀ and the Bethe–Salpeter equation, in the DFT code, from r²SCAN's states on its structure from r²SCAN. Spin–orbit coupling, phonons and the ions' screening are left out."], "by_quantity": ["optical gap: G₀W₀ and the Bethe–Salpeter equation, for the lowest exciton, which may be dark or indirect; estimated for the indirect exciton, with the direct one at 3.99 eV"], "in_general": "The lowest singlet exciton's binding energy is taken off G₀W₀'s gap from r²SCAN, which copper can make 1 eV too low. Spin–orbit coupling, phonons and the ions' screening are left out. The result missed 45 measured optical gaps above 3 eV by 0.4 eV on average, against HSE06's 0.8. It was 0.3 eV too high in d⁰ and f⁰ oxides under 5 eV, probably partly because our basis is incomplete, and averaged 0.3 too low above 5 eV. The DFT code calculates the quasiparticle levels and solves the equation. Our own scripts extrapolate both in k-points and basis, subtract the binding from the gap, and use the Wannier–Mott formula for an exciton that is too wide.", "caveats": ["No parameter was fitted to measurement, but r²SCAN is G₀W₀'s usual start here because it came nearest to measured gaps in tests, which may have included this crystal."]}, "notes": ["Optical gap by G₀W₀ and the Bethe–Salpeter equation, in the DFT code, from r²SCAN's states on its structure from r²SCAN. Spin–orbit coupling, phonons and the ions' screening are left out."], "structure": {"cell": {"a": 3.241, "c": 16.317}, "sites": [["Na", "3a", 0, 0, 0], ["In", "3b", 0, 0, 0.5], ["O", "6c", 0, 0, 0.2381]], "relaxed_in": "r²SCAN", "starting_structure": "a calculated one from the Materials Project"}, "values": {"optical_gap_by_G₀W₀_and_the_Bethe–Salpeter_equation_in_eV": "3.91 (estimated for the indirect exciton, with the direct one at 3.99 eV)", "energy_of_the_lowest_direct_exciton_by_G₀W₀_and_the_Bethe–Salpeter_equation_in_eV": 3.99, "excess_of_the_least_direct_gap_over_the_band_gap_by_G₀W₀_before_the_exciton_in_eV": 0.08, "binding_energy_of_the_exciton_that_the_optical_gap_counts_in_eV": 0.32, "band_gap_by_G₀W₀_before_the_exciton_in_eV": 4.23, "is_found_to_have_a_dark_or_weak_lowest_exciton_with_no_bright_line_within_0.4_eV_(counted_as_no_if_its_brightness_isn't_calculated)": false}, "notes_on_the_results": {"notes": ["Band gap by G₀W₀: 4.23 eV, indirect, from the zone-boundary point k = (0, 0, 1.5) to Γ. The least direct gap is 4.31 eV, at Γ. Here k is in the reciprocal axes of the conventional cell.", "On r²SCAN's bands, all moved by one shift, the equation binds the lowest singlet exciton by 0.35 eV below the least direct gap, with an electronic permittivity of 3.31 in the random-phase approximation, after numerical corrections to the 0.41 and 0.37 eV that meshes of 675 and 1372 k-points give. On G₀W₀'s own levels, by a run on a coarse mesh, that becomes 0.32 eV.", "The lowest singlet (2 states alike) is dark, with an oscillator strength under 0.0001 per nm³. It sets the optical gap all the same, since it can still absorb a little, by itself or with a phonon. The first bright line lies about 305 meV above it.", "Optical gap: 3.91 eV, with a numerical error of about 0.07 eV. That is an estimate of the indirect exciton's energy. Only the direct exciton is calculated, which lies at 3.99 eV, and the indirect one is taken to be bound as strongly. A compact exciton gains less from an indirect gap, so the real edge may lie somewhat higher. Light makes an indirect exciton only with a phonon, so absorption begins weakly.", "Spin–orbit coupling changes r²SCAN's gap by under 0.02 eV, which isn't included."], "on_the_method": {"caveats": ["Optical gap: 3.91 eV, with a numerical error of about 0.07 eV. That is an estimate of the indirect exciton's energy."], "uncertainty_of_the_calculation": {"optical gap": "0.07 eV"}}}, "run_times": {"this_calculation": ["G₀W₀@r²SCAN quasiparticle energies with their ground state, 6 runs (4 atoms): from 4 s (16 k-points, 129 bands, 100 eV screening cutoff) to 15 s (16 k-points, 920 bands, 400 eV screening cutoff) on 4 vCPUs (AMD EPYC), summing to 43 s.", "r²SCAN single point with band energies, 3 runs (4 atoms): from 3 s (196 k-points, bands at 24 k-points) to 5 s (864 k-points, bands at 53 k-points) on 4 vCPUs (AMD EPYC), summing to 12 s.", "r²SCAN DFPT permittivity and Born charges with their ground state (4 atoms, 500 k-points, 600-point k-mesh for the field's response in a reduced basis, 1,536-point k-mesh for the sum of the electric susceptibility): 62 s on 4 vCPUs (AMD EPYC).", "BSE@r²SCAN singlet and triplet excitons with their ground state and RPA screening, 5 runs (4 atoms): from 6 s (108 k-points, 6 valence and 5 conduction bands, 130 empty bands in the screening, 110 eV screening cutoff) to 12 min (1,372 k-points, 5 valence and 1 conduction band, 40 empty bands in the screening, 50 eV screening cutoff) on 16 vCPUs, summing to 14 min.", "BSE@G₀W₀@r²SCAN singlet exciton with its quasiparticle energies and ground state (4 atoms, 675 k-points, 5 valence and 1 conduction band, 112 empty bands in the screening, 100 eV screening cutoff): 8.7 min on 16 vCPUs (AMD EPYC).", "r²SCAN+SOC single point with band energies (4 atoms, 196 k-points, with a search for the band edges over many further k-points): 7 s on 4 vCPUs (AMD EPYC).", "Together these used 6.1 vCPU-hours."]}}